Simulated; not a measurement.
{"formula": "ZnGeO3", "space_group": "R-3", "property": "point defect", "of": {"defect": "Al on Zn's site"}, "method": {"name": "r²SCAN supercell at one k-point, searched from several starting structures in PBEsol, corrected for its size, and set against HSE06's band edges", "program": "VASP 6.6.1, with our DFT code for the band edges and the permittivity, and pydefect 0.10.1 for the correction", "known_error": "Twenty donors' levels were 0.15 eV from measured ones on average, but the seven deeper than 0.1 eV were 0.4 off and the worst 1.4; formation energies were 0.5 eV off for Schottky and Frenkel pairs, nearly all in halides, and a like calculation of neutral oxygen vacancies was 0.8 eV off."}, "notes": ["Charges from +1 to −1 were calculated, in a supercell of 80 atoms whose images lie 9.9 Å apart. There, at one mean-value k-point, away from Γ, VASP relaxed nine defect structures with PBEsol, and then, with r²SCAN, the best at each charge that the defect held. A relaxation stops, often at its first step in the second functional, once it is predicted to gain under 4 meV more in the first or 8 meV in the second, and that gain is counted. One that runs out of steps may have up to 50 meV left. The size correction (after Kumagai and Oba) uses a static permittivity of 11.9 to 18.6 by axis.", "The remaining notes are on the crystal's structure and ground state.", "The gap in r²SCAN is typically 20 to 30% too narrow, by our tests."], "caution": "Some of these results are doubtful; see the notes after them.", "values": {"host_band_gap_eV": 4.42, "stable_charges": [1, 0], "transition_levels": [{"charges": "+1/0", "above_valence_band_eV": 4.4, "below_conduction_band_eV": 0.02, "kind": "shallow donor"}], "formation_energy_with_fermi_level_at_valence_band_top_eV": {"+1": -2.64, "0": 1.76}, "formation_energy_with_fermi_level_in_mid_gap_eV": -0.43, "growth_for_these_energies": {"favours_the_defect": "most", "chemical_potentials_from_elements_at_0_K_eV": {"Al": -4.34, "Zn": -0.68}, "in_equilibrium_with": ["the phases into which the crystal would decompose, in its place", "elemental Ge", "solid GeO₂ from the Materials Project", "solid ZnAl₂O₄ from the Materials Project"]}}, "structure": {"cell": {"a": 4.966, "c": 13.852}, "sites": [["Zn", "6c", 0, 0, 0.1326], ["Ge", "6c", 0, 0, 0.3437], ["O", "18f", 0.015, 0.3765, 0.9237]], "relaxed_in": "r²SCAN", "starting_structure": "a calculated one from the Materials Project"}, "ground_state": {"method": "r²SCAN", "program": "our DFT code", "energy_above_hull_meV_per_atom": 16, "magnetic_order": "none"}, "notes_on_the_results": {"notes": ["Aligned by the mean electrostatic potential, HSE06's valence-band top lies 0.91 eV below r²SCAN's, and its conduction-band bottom 0.33 eV above r²SCAN's, whose gap is 3.18 eV with the supercell's settings. Unless it is said below, a deep level stays put while those edges move, so its depth changes by that edge's shift.", "The level (+1/0) is shallow: no deeper state of its electron was found by a search that began in PBEsol, and a hydrogen-like model with a calculated band mass of 0.26 free-electron masses binds it by roughly 0.019 eV.", "At a charge of +1, it has 6 O at 1.90 to 2.08 Å, where Zn had 6 O at 1.99 to 2.30 Å.", "These energies put the crystal 16 meV per atom above its competing phases of other formulas, which is within the functional's error, so it is taken as level with them, which narrows the chemical potentials' range or fixes them.", "At a charge of −1 the extra electrons spread widely from each of the search's usual starting structures that settled in PBEsol, whose conduction band lies too low. So four distorted starting structures were relaxed again at a k-point where that band lies 0.86 eV higher. The lowest structure that kept those electrons localised was relaxed in r²SCAN at the usual k-point, and kept them there too.", "With the Fermi level at the valence-band top, the formation energy is 7.82 eV at a charge of −1. By these runs that charge is never stable, and in a larger cell the defect may not keep it.", "O₂ is taken as no richer than at 1000 K and 1 bar, and all else is at 0 K. With the Fermi level less than 2.64 eV above the valence-band top its energy is below zero, so it would form until it had pushed the Fermi level back.", "Only the nearest neighbours are listed, so longer bonds may be left out. HSE06 often makes so wide a gap too narrow, by a few tenths of an eV or, in the widest, by over 2 eV, so levels may lie further from one edge or both than is given, and one just inside the true gap may be missed. The edges' error also passes into the formation energies of charged states, and of those with a shallow or localised carrier.", "The remaining notes are on the crystal's structure and ground state.", "Learned potentials relaxed some other structures of this formula and put them higher, and DFT didn't calculate them, so one may still be lower."]}, "run_times": {"this_property": ["Our DFT code, r²SCAN single point (10 atoms, 98 k-points): 5 s on 4 vCPUs (Intel Xeon 6975P-C).", "Our DFT code, HSE06 single point with band energies (10 atoms, 4×4×4 k-mesh, bands at 1 k-point): 23 s on 16 vCPUs (AMD EPYC).", "Our DFT code, r²SCAN single point with band energies (10 atoms, 6×6×6 k-mesh, bands at 4 k-points): 7 s on 4 vCPUs (Intel Xeon Platinum 8175M).", "Our DFT code, r²SCAN DFPT Γ-point phonons, permittivity and Born charges with their ground state (10 atoms, 98 k-points, further k-points of its own for the field's response): 24 s on 4 vCPUs (AMD EPYC).", "pydefect, finite-size charge corrections, 11 runs: 2 to 3 s each on 4 vCPUs (AMD EPYC), summing to 23 s.", "Its runs, timed or not, include those on the perfect crystal, and any on an element, but not those behind its hull of competing phases."]}}